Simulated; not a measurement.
{"material": "Pd(111) on Sc₂Si₂O₇(111) (thortveitite structure)", "family": "metal films on oxides and halides", "design": {"metal": "Pd(111)", "substrate": "Sc2Si2O7(111)"}, "interface": "Pd(111) on Sc₂Si₂O₇(111) (thortveitite structure)", "metal_structure": "fcc", "model": "A clean film on a clean face, at 0 K. It is strained to a common cell with at least six of its atoms to a layer, and never to a smaller one or a multiple of that, even where the two lattices match, so it usually meets the face at many different sites. The work of adhesion is the work to part them, or twice the metal's surface energy if that is less. The contact angle follows from it by the Young–Dupré equation.", "method": "r²SCAN+rVV10 with PAW at 450 eV, in the DFT code. The learned potential PET-MAD searched for the face's reconstruction and the film's placing, and DFT relaxed the lowest that it found, with the ceramic's lower half held and the film's outer layers rigid. There is no dipole correction. Each material's crystal and surface energy, and an insulator's band edges, were calculated once beforehand, and aren't among this design's timed runs.", "check_against_measurements": {"summary": "The work of adhesion was compared with published wetting, mostly read at second hand (Harding 1970, Ogino 1973, Li 1992, Gladkikh 2015, and others). Nearly all is of liquid drops, whose works were divided by 0.78, the median ratio of the liquids' measured tensions to the calculated surface energies. On 46 pairs, changes were 0.73 J/m² off, against 0.84 for predicting none, but changes of substrate alone were no better than predicting none, and Fe, Co and Ni on silica came out about 1 J/m² too low. So the least change is supported only for a change of metal. A single contact angle, fitted to all pairs, does better, at 0.60. Pairs that reacted in the laboratory were left out, though some are allowed here, such as Ti on MgO. The angle was not scored, and the height and the barrier are unchecked. Three pairs that were found later, on Y₂O₃ and BaTiO₃, were missed by 0.4 to 0.6 J/m², and leave those figures nearly as they are. Only 16 of the listed crystals were compared, so the rest are unchecked, as are films of Sb, Bi and compounds.", "properties": {"work of adhesion": {"bar": "missed, with an error in a change of 0.73 J/m² where at most 0.45 was allowed, and 73% of signs right where 80% were needed", "least_change_taken_as_resolved": "0.8 J/m²"}}, "failed": {"a work of adhesion's change between two substrates": "an error in a change of 0.68 J/m², against a bar of 0.45 and 0.60 for predicting no change"}}, "work_of_adhesion_J_per_m2": 0.96, "work_to_part_J_per_m2": 0.96, "work_to_part_before_sides_relax_J_per_m2": 1.09, "work_to_part_by_PET_MAD_J_per_m2": 0.63, "given_back_as_sides_relax_J_per_m2": {"film": 0.03, "ceramic": 0.11}, "contact_angle_degrees": 120, "metal_surface_energy_J_per_m2": 1.89, "ceramic_surface_energy_mean_of_both_faces_J_per_m2": 1.45, "first_layer_above_highest_ceramic_atom_angstrom": 2.02, "first_layer_to_nearest_ceramic_atom": {"Pd–O": {"least_angstrom": 2.22, "mean_angstrom": 2.69, "film_atoms": 6, "film_atoms_near_the_least": 2, "near_means_within_angstrom": 0.35}, "Pd–Sc": {"least_angstrom": 2.66, "mean_angstrom": 3.47, "film_atoms": 6, "film_atoms_near_the_least": 1, "near_means_within_angstrom": 0.35}, "Pd–Si": {"least_angstrom": 3.23, "mean_angstrom": 3.57, "film_atoms": 6, "film_atoms_near_the_least": 4, "near_means_within_angstrom": 0.35}}, "in_the_top_angstrom_of_a_cell_of_the_bare_face": "4 O, 1 Sc and 1 Si", "area_angstrom2": 40.2, "film_principal_strains": [0.0695, -0.0454], "angle_as_laid_between_film_shortest_in_plane_bond_and_face_shortest_repeat_degrees": 0.0, "k_mesh": [5, 4, 1], "electron_barrier_with_HSE06_edges_eV": 2.72, "ceramic_HSE06_gap_on_its_mesh_eV": 6.42, "barrier_range_over_the_middle_atoms_eV": 0.5, "barrier_definition": "The bulk's HSE06 conduction edge, lined up on the electrostatic potential at the slab's middle atoms, less the slab's r²SCAN+rVV10 Fermi level. The range is the span of those atoms' line-ups. That span is between single sites of a thin, relaxed slab, and isn't the mean's error. In 173 test designs the innermost atoms alone moved the mean by at most about 0.25 eV.", "bulk_HSE06_and_r2SCAN_edges_seconds_on_16_CPUs": 15, "crystals": ["Sc₂Si₂O₇ is indexed in C2/m, with a = 6.503 Å, b = 8.477 Å, c = 4.677 Å, β = 102.8°, as DFT relaxed it. It started from the Crystallography Open Database's entry 1528085, which PET-MAD relaxed first."], "structure_relaxed_by_PET_MAD": {"cell_angstrom": [[5.342, 0.0, 0.0], [-0.755, 7.52, 0.0], [0.0, 0.0, 28.025]], "elements": ["O", "O", "Sc", "Si", "O", "O", "O", "Si", "Sc", "O", "O", "O", "O", "Sc", "Si", "O", "O", "O", "Si", "Sc", "O", "O", "O", "O", "Sc", "Si", "O", "O", "O", "Si", "Sc", "O", "O", "Pd", "Pd", "Pd", "Pd", "Pd", "Pd", "Pd", "Pd", "Pd", "Pd", "Pd", "Pd", "Pd", "Pd", "Pd", "Pd", "Pd", "Pd", "Pd", "Pd", "Pd", "Pd", "Pd", "Pd"], "positions_angstrom": [[1.073, 7.024, 5.5], [0.232, 3.63, 5.749], [1.671, 4.913, 6.073], [2.969, 0.264, 6.412], [3.117, 6.454, 6.745], [4.245, 1.321, 6.229], [3.025, 3.629, 6.473], [4.458, 2.968, 6.692], [-0.407, 7.149, 7.118], [1.961, 0.955, 7.489], [0.692, 5.547, 7.778], [4.944, 2.961, 8.274], [5.195, 0.275, 9.023], [1.249, 1.953, 9.075], [1.313, 5.262, 9.255], [2.206, 3.898, 9.331], [2.259, 6.495, 9.672], [3.089, 1.533, 10.098], [3.988, 0.178, 10.109], [4.003, 3.422, 10.113], [0.036, 5.111, 10.271], [0.317, 2.419, 11.005], [3.831, 7.368, 11.603], [3.31, 4.384, 11.778], [-0.42, 5.742, 12.16], [0.711, 2.429, 12.597], [2.06, 1.675, 12.947], [0.979, 4.05, 13.038], [1.441, 6.397, 12.562], [2.303, 5.037, 12.867], [3.458, 0.445, 13.355], [4.834, 1.931, 13.533], [3.482, 5.692, 13.822], [1.038, 4.648, 15.86], [3.7, 4.62, 15.81], [2.61, 7.144, 15.926], [2.189, 2.108, 15.797], [5.297, 7.157, 15.85], [4.868, 2.112, 15.717], [0.784, 3.074, 18.044], [3.467, 3.105, 17.999], [2.293, 5.568, 18.103], [1.206, 8.108, 18.077], [4.968, 5.604, 18.072], [3.881, 8.145, 18.073], [0.55, 1.521, 20.278], [3.221, 1.521, 20.278], [2.078, 4.028, 20.278], [0.936, 6.534, 20.278], [4.75, 4.028, 20.278], [3.607, 6.534, 20.278], [0.807, 4.863, 22.525], [3.478, 4.863, 22.525], [2.336, 7.37, 22.525], [1.95, 2.356, 22.525], [5.007, 7.37, 22.525], [4.62, 2.356, 22.525]]}, "structure_relaxed_by_DFT": {"cell_angstrom": [[5.342, 0.0, 0.0], [-0.755, 7.52, 0.0], [0.0, 0.0, 28.025]], "elements": ["O", "O", "Sc", "Si", "O", "O", "O", "Si", "Sc", "O", "O", "O", "O", "Sc", "Si", "O", "O", "O", "Si", "Sc", "O", "O", "O", "O", "Sc", "Si", "O", "O", "O", "Si", "Sc", "O", "O", "Pd", "Pd", "Pd", "Pd", "Pd", "Pd", "Pd", "Pd", "Pd", "Pd", "Pd", "Pd", "Pd", "Pd", "Pd", "Pd", "Pd", "Pd", "Pd", "Pd", "Pd", "Pd", "Pd", "Pd"], "positions_angstrom": [[1.073, 7.024, 5.5], [0.232, 3.63, 5.749], [1.671, 4.913, 6.073], [2.969, 0.264, 6.412], [3.117, 6.454, 6.745], [4.245, 1.321, 6.229], [3.025, 3.629, 6.473], [4.458, 2.968, 6.692], [-0.407, 7.149, 7.118], [1.961, 0.955, 7.489], [0.692, 5.547, 7.778], [4.944, 2.961, 8.274], [5.195, 0.275, 9.023], [1.249, 1.953, 9.075], [1.313, 5.262, 9.255], [2.206, 3.898, 9.331], [2.259, 6.495, 9.672], [3.092, 1.533, 10.082], [3.989, 0.177, 10.114], [4.007, 3.421, 10.123], [0.03, 5.109, 10.259], [0.318, 2.403, 10.977], [3.843, 7.364, 11.595], [3.337, 4.364, 11.782], [-0.401, 5.741, 12.167], [0.715, 2.402, 12.57], [2.053, 1.622, 12.895], [0.996, 4.023, 12.991], [1.465, 6.371, 12.534], [2.32, 5.014, 12.862], [3.466, 0.423, 13.368], [4.824, 1.926, 13.495], [3.508, 5.701, 13.793], [1.01, 4.671, 15.843], [3.671, 4.636, 15.777], [2.572, 7.178, 15.912], [2.174, 2.134, 15.791], [5.261, 7.175, 15.842], [4.854, 2.129, 15.705], [0.782, 3.091, 18.019], [3.47, 3.139, 17.977], [2.287, 5.595, 18.071], [1.192, 8.14, 18.059], [4.96, 5.624, 18.047], [3.87, 8.177, 18.046], [0.55, 1.556, 20.239], [3.22, 1.556, 20.239], [2.078, 4.063, 20.239], [0.936, 6.57, 20.239], [4.749, 4.063, 20.239], [3.607, 6.57, 20.239], [0.807, 4.899, 22.486], [3.478, 4.899, 22.486], [2.336, 7.405, 22.486], [1.949, 2.392, 22.486], [5.007, 7.405, 22.486], [4.62, 2.392, 22.486]]}, "run_times": ["search of a film's placings with PET-MAD (57 atoms): 51 s on 16 vCPUs (AMD EPYC).", "r²SCAN+rVV10 relaxation of a slab, 5 runs (24 to 57 atoms): 42 to 210 s each on 16 vCPUs (AMD EPYC, Intel Xeon).", "r²SCAN+rVV10 levels of a slab (57 atoms): 45 s on 16 vCPUs (AMD EPYC)."]}